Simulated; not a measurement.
{"formula": "KSc(SeO3)2", "space_group": "P6_3mc", "property": "refractive index and optical absorption", "method": {"name": "r²SCAN by independent particles, moved to HSE06's gap, without excitons, local fields, phonons or spin–orbit coupling", "program": "dft", "known_error": "In our tests on 54 crystals with direct gaps over 1.2 eV, it missed the refractive index measured below the gap by 3% on average, while Abbe numbers were about a quarter too high, and absorption near the edge was often only half the measured."}, "notes": ["Local fields, which are strong in a molecule or a molecular ion, would lower the index most along its bonds, and can halve the birefringence.", "The remaining notes are on the crystal's structure and ground state.", "The gap in r²SCAN is typically 20 to 30% too narrow, by our tests."], "values": {"refractive_index_at_long_wavelengths": 1.78, "electronic_permittivity": 3.18, "refractive_index_at_589_nm": 1.81, "refractive_index_at_589_nm_by_polarisation": {"across c": 1.87, "along c": 1.69}, "birefringence_at_long_wavelengths": 0.16, "birefringence_at_589_nm": 0.172, "abbe_number": 38, "onset_of_direct_absorption_at_1_per_μm_eV": 6.08, "onset_above_band_gap_eV": 0.26, "onset_of_direct_absorption_at_10_per_μm_eV": 6.23, "direct_absorption_at_589_nm_per_μm": 0, "efficiency_of_an_ideal_solar_cell_0.5_μm_thick_by_direct_absorption_percent": 0.0}, "structure": {"cell": {"a": 5.602, "c": 11.695}, "sites": [["K", "2b", "1/3", "2/3", 0], ["Sc", "2b", "1/3", "2/3", 0.3113], ["Se", "2a", 0, 0, 0.349], ["Se", "2b", "1/3", "2/3", 0.6467], ["O", "6c", 0.1561, 0.8439, 0.4167], ["O", "6c", 0.4908, 0.5092, 0.7095]], "relaxed_in": "r²SCAN", "starting_structure": "a guess, made by putting other elements into another crystal's structure, and relaxing or resizing it with learned potentials"}, "ground_state": {"method": "r²SCAN", "program": "dft", "energy_above_hull_meV_per_atom": 0, "magnetic_order": "none"}, "notes_on_the_results": {"notes": ["Every transition is moved up by 1.20 eV, which makes the least direct gap 5.82 eV, as in HSE06. That is also its band gap.", "The transition across r²SCAN's least direct gap, at Γ, is forbidden or nearly so: its Kane energy 2|p|²/m is under 0.01 eV. The first transition at that point whose mean Kane energy is 1 eV or more lies 0.79 eV higher.", "The polarisations' onsets lie close together: their spread, from where one reaches 1 per μm to where all do, is 0.02 eV.", "Up to 13 eV, the mean ε₂, smoothed by 0.1 eV, has 5 peaks, of which the lowest in energy and the most prominent are 5.1 at 7.3 eV, 4.0 at 8.6 eV, 3.3 at 12.0 eV and 3.5 at 12.7 eV.", "The onsets share the error of HSE06's gap. In our tests on crystals other than halides to which it gave 4 to 6 eV, HSE06 missed 14 measured band gaps by 0.4 eV on average, nearly always too narrow, and 28 edges of absorption by as much, either way."]}, "run_times": {"this_property": ["HSE06 single point with band energies (20 atoms, 32 k-points, bands at 2 k-points): 48 s on 16 vCPUs (Intel Xeon).", "r²SCAN single point with independent-particle optics (20 atoms, 75 k-points, 164 bands, k·p interpolation between the k-points): 2.0 min on 4 vCPUs (Intel Xeon).", "r²SCAN single point with independent-particle optics (20 atoms, 75 k-points, 1 k-point for the optics, 51 empty bands): 47 s on 4 vCPUs (Intel Xeon).", "Together these used 24 vCPU-minutes."]}}